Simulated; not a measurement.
{"formula": "In2O3", "space_group": "Ia-3", "property": "point defect", "of": {"defect": "interstitial N"}, "method": {"name": "DD-RSH-CAM supercell at one k-point, with the atoms relaxed from where r²SCAN left them after a search in PBEsol, and corrected for its size, with r²SCAN's changes of energy in a larger supercell of 160 atoms", "program": "VASP 6.6.1, with our DFT code for the band gap and the permittivities, and pydefect 0.10.1 for the correction", "known_error": "This sort of defect wasn't checked systematically, but donors' levels deeper than 0.1 eV were 0.4 eV from measured ones on average, and anion vacancies' 0.2 eV; those tests had no larger supercell and no relaxation in the hybrid. This method failed a later check on impurities of many sorts, though it would have passed without the cases in Ge. It missed 6 of 24 measured levels, and we allowed at most a fifth. With each missed one put at a band edge, it was off by 19% of the gap on average, and a guess of mid-gap by 28%. That leaves out 82 more, which it hadn't settled or hadn't been run for. Of the 17 in hosts other than Ge it missed 3, and was off by 14%, against that guess's 25%."}, "notes": ["The search stops at a charge of +3, though the defect has more electrons to lose. So a level may be missing where the Fermi level is low.", "Each charge's spin was chosen at a k-point that splits degenerate levels, and in PBEsol unless another came close there, so a higher one may be the true one. Only its likeliest places were calculated, so a lower one may have been missed. Only the nearest neighbours are listed, so longer bonds may be left out.", "In our tests on nine oxides of Zn, Cd or main-group metals, DD-RSH-CAM's gap was always wider than the measured one, by 0.7 eV on average. So this gap may be too wide, and levels may lie nearer one edge or both than is given.", "The remaining notes are on the crystal's structure and ground state.", "The gap of an oxide of Zn, Cd, In or tetravalent Sn in r²SCAN is often half the real one."], "structure": {"cell": {"a": 10.158}, "sites": [["In", "8a", 0, 0, 0], ["In", "24d", 0.2839, 0, 0.25], ["O", "48e", 0.0954, 0.1402, 0.6321]], "relaxed_in": "r²SCAN", "starting_structure": "a measured one from the Crystallography Open Database"}, "values": {"host_band_gap_eV": 3.7, "stable_charges": [3, 2, 1, 0], "further_charges_may_be_stable": true, "transition_levels": [{"charges": "+3/+2", "above_valence_band_eV": 1.78, "below_conduction_band_eV": 1.91}, {"charges": "+2/+1", "above_valence_band_eV": 2.67, "below_conduction_band_eV": 1.02}, {"charges": "+1/0", "above_valence_band_eV": 3.14, "below_conduction_band_eV": 0.56}], "capture_of_a_carrier": {"charge_before": 3, "captures": "electron", "zero_phonon_line_eV": 1.91, "relaxation_energy_eV": 1.46, "mean_phonon_energy_meV": 123, "huang_rhys_factor": null, "classical_barrier_to_nonradiative_capture_eV": 0.03, "emission_peak_if_radiative_eV": null, "emission_width_at_300_K_eV": null}}, "ground_state": {"method": "r²SCAN", "program": "our DFT code", "energy_above_hull_meV_per_atom": 0, "magnetic_order": "none"}, "notes_on_the_results": {"notes": ["Charges from +3 to −3 were calculated, in a supercell of 80 atoms whose images lie 10.2 Å apart. There, at one mean-value k-point, away from Γ, VASP relaxed 31 defect structures with PBEsol, and then, with r²SCAN, the best at each charge that the defect held. A relaxation stops, often at its first step in the second functional, once it is predicted to gain under 4 meV more in the first or 8 meV in the second, and that gain is counted. One that runs out of steps may have up to 50 meV left. The size correction (after Kumagai and Oba) uses a static permittivity of 10.5.", "VASP then relaxed the perfect cell and seven of the defect's structures in DD-RSH-CAM, on the same lattice. The perfect cell's atoms moved by up to 0.02 Å, which gained 0.05 eV, and the defect's structures were given the same moves beforehand. The valence-band top is the perfect cell's highest level, moved by r²SCAN's step from its k-point to the true top. The gap of 3.70 eV is DD-RSH-CAM's by our DFT code on r²SCAN's structure, plus the 0.01 eV by which relaxing widened it at the cell's k-point. DD-RSH-CAM's share of exact exchange falls from 100% at short range to 23% at long range, which is the inverse of the crystal's electronic permittivity, and is half way between at 0.3 Å.", "With r²SCAN, VASP also relaxed the states that are stable or nearly so in a larger supercell, of 160 atoms whose images lie 14.4 Å apart, and corrected them likewise. That changed their energies by +0.11 eV at +3, +0.06 eV at +2, −0.01 eV at +1 and −0.02 eV at 0. DD-RSH-CAM wasn't run in that cell, and its energies at those charges are given the same changes.", "As the Fermi level rises through the gap, the defect's charge goes from +3 to +2, then +1, then 0. (+3/+2) lies 1.78 eV above the valence-band top and 1.91 eV below the conduction-band bottom. (+2/+1) lies 2.67 eV above the valence-band top and 1.02 eV below the conduction-band bottom. (+1/0) lies 3.14 eV above the valence-band top and 0.56 eV below the conduction-band bottom. No negative state was found to be stable in the gap (though the crossing (0/−1) lies only 0.27 eV inside the conduction band).", "Counting from the valence-band top, the study from r²SCAN's energies, in HSE06's gap of 2.6 eV, has (+3/+2) at 1.01 eV; (+2/+1) at 1.64 eV; (+1/0) at 2.19 eV. That puts (+3/+2) 1.59 eV, (+2/+1) 0.95 eV and (+1/0) 0.41 eV below HSE06's conduction-band bottom.", "At a charge of 0, with one unpaired electron and 86% of the atoms' spin on one N and one O, it has 1 O at 1.33 Å, and one O atom has moved 1.0 Å away from it. At a charge of +1, with two unpaired electrons and 87% of the atoms' spin on one N and one O, it has 1 O at 1.24 Å, and one O atom has moved 1.0 Å away from it. At a charge of +2, with one unpaired electron and 65% of the atoms' spin on one N, it has 2 O at 1.34 Å. At a charge of +3, it has 2 O at 1.24 Å.", "At a charge of −1 it can rearrange, but the best such structure that was found misses being stable by 0.27 eV where it comes nearest: it has 1 O at 1.48 Å, and one O atom has moved 1.1 Å away from it.", "The defect's own relaxation in DD-RSH-CAM gained 0.30 eV at +3, 0.13 eV at +2, 0.05 eV at +1, 0.04 eV at 0, 0.05 eV at −1, 0.06 eV at −2 and 0.14 eV at −3.", "At a charge of +3 the defect can capture an electron from the conduction-band bottom, which frees 1.91 eV. The atoms then move, by 3.0 amu^½ Å in mass-weighted distance, and give 1.46 eV to phonons, so the emission peaks at 0.45 eV. Of that relaxation, 0.26 eV is the correction for the cell's size, mostly for the ions' polarisation beyond it. The motion and its forces are only those within the cell. By the forces that set off that motion, the phonons' mean energy is 123 meV, and so the Huang–Rhys factor is 12. That makes the band 1.00 eV wide at half its height in the cold, and 1.01 eV at 300 K. The two states' parabolas cross 0.03 eV up, which is the classical barrier to capture without light. Any error in DD-RSH-CAM's gap passes into these energies. Stiff modes rule the phonons' mean energy, and far softer ones the atoms' motion, so that Huang–Rhys factor can't be trusted. By these energies so much of what the capture frees goes to phonons that it would hardly give light, so its peak and width are only for information. This hybrid's light wasn't checked against measurement.", "The functionals r²SCAN, HSE06 and DD-RSH-CAM agree that this defect can turn positive (a donor level), and that it is stable at a charge of +3, +2, +1 and 0. A level counts here however deep it is, and needn't dope the crystal. Further charges may be stable in each. Of the levels that can be compared, (+3/+2) differs most: r²SCAN, HSE06 and DD-RSH-CAM put it 39%, 40% and 48% of the way up their gaps, and differ by 9% of the gap. These results aren't independent: each hybrid starts from r²SCAN's structures and spins and tries no other charge, and r²SCAN takes HSE06's band edges.", "Across a series of dopants between the atoms in this crystal, r²SCAN and HSE06 agree on the trend of the levels that both give as values. Among 5 dopants, 11 pairs of those levels have the same charges and lie at least 5% of the gap apart in some functional, and both put 11 of these pairs in the same order. That leaves out any level that one of them doesn't settle, on which they may agree less. On whether a dopant can turn positive, negative, both or neither anywhere in the gap, they agree for 7 of the 7 whose stable charges both give. DD-RSH-CAM has too few of those levels to be compared."]}, "run_times": {"this_property": ["Our DFT code, r²SCAN DFPT permittivity and Born charges with their ground state (40 atoms, 3×3×3 k-mesh, further k-points of its own for the field's response): 66 s on 16 vCPUs (AMD EPYC).", "Our DFT code, RPA@r²SCAN dielectric matrix at one q-point with its ground state (40 atoms, 1 k-point, 2,186 empty bands, 100 eV screening cutoff): 75 s on 16 vCPUs (AMD EPYC).", "Our DFT code, DD-RSH-CAM single point (40 atoms, 3×3×3 k-mesh): 2.2 min on 16 vCPUs (AMD EPYC).", "Our DFT code, DD-RSH-CAM's screened stand-in single point with band energies (40 atoms, 3×3×3 k-mesh, bands at 4 k-points): 3.5 min on 32 vCPUs (AMD EPYC).", "Our DFT code, r²SCAN single point (40 atoms, 3×3×3 k-mesh): 7 s on 4 vCPUs (AMD EPYC).", "Our DFT code, HSE06 single point with band energies (40 atoms, 3×3×3 k-mesh, bands at 4 k-points): 1.7 min on 32 vCPUs (AMD EPYC).", "Our DFT code, r²SCAN single point with band energies (40 atoms, 32 k-points, bands at 4 k-points): 18 s on 4 vCPUs (AMD EPYC).", "Our DFT code, r²SCAN DFPT Γ-point phonons, permittivity and Born charges with their ground state (40 atoms, 3×3×3 k-mesh, further k-points of its own for the field's response): 2.6 min on 16 vCPUs (AMD EPYC).", "pydefect, finite-size charge corrections, 46 runs: 2 to 4 s each on 4 vCPUs (AMD EPYC), summing to 2.0 min.", "Its runs, timed or not, include those on the perfect crystal, and the semilocal search for the defect's structures."]}}